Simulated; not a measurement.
{"formula": "Sr2ZnBiP", "space_group": "P2_1/m", "property": "Seebeck coefficient against doping and temperature", "of": {"carriers": "electrons"}, "method": {"name": "Boltzmann equation at a constant relaxation time, on HSE06's bands with spin–orbit coupling, as our own script fitted them to its levels and r²SCAN's", "program": "The DFT code and BoltzTraP2 26.3.1", "known_error": "In our tests on 16 doped crystals with gaps under 1 eV in r²SCAN, it missed 66 measured coefficients by 20 μV/K in the median, and nine in ten by under 70."}, "notes": ["BoltzTraP2 interpolated the bands from 406 k-points that symmetry leaves distinct, and misses further points near the edges by about 1 meV.", "Each mass is that of one parabolic band with as many electrons and the same conductivity or Seebeck coefficient. Those are of the electrons alone, and count the undoped crystal's own among them.", "The values without an axis are for grains of all orientations side by side. In so low a symmetry the axes are the conductivity's principal ones, which are found anew at each doping and temperature.", "While one sign of carrier conducts, the coefficient depends on how the relaxation time changes with energy, and not on its length. The second set of values has scattering in proportion to the density of states, which in doped crystals missed measurements by more, nearly always falling short, and sometimes had the wrong sign.", "The highest power factor is sought among the dopings of 10¹⁷ to 10²¹ per cm³ that give the coefficient the carriers' own sign, and leave the Fermi level within 0.5 eV of the gap.", "Doping only moves the Fermi level in the static crystal's bands, which is crude at 10²¹ per cm³. Phonon drag and polarons are left out, and whether the crystal can be so doped or so heated isn't calculated.", "The remaining notes are on the crystal's structure and ground state.", "Without spin–orbit coupling, the gap in r²SCAN+rVV10 of a compound of Pb, Bi or Po can be far wider than the real one, as it is in PbTe and Bi₂Te₃.", "With spin–orbit coupling a gap in r²SCAN+rVV10 is usually too narrow, so it needn't be nearer the real one than the gap without."], "caution": "Some of these results are doubtful; see the notes after them.", "structure": {"cell": {"a": 7.585, "b": 4.484, "c": 9.378, "beta": 106.74}, "sites": [["Sr", "2e", 0.1946, 0.25, 0.3932], ["Sr", "2e", 0.2259, 0.25, 0.9733], ["Zn", "2e", 0.5191, 0.25, 0.74], ["Bi", "2e", 0.6938, 0.25, 0.3014], ["P", "2e", 0.8286, 0.25, 0.8235]], "relaxed_in": "r²SCAN+rVV10", "starting_structure": "a calculated one from the Alexandria database"}, "values": {"net_doping_per_cm3": [1e+18, 1e+19, 1e+20, 1e+21], "seebeck_coefficient_microvolt_per_K": {"300 K": [-562, -365, -178, -50], "600 K": [-633, -454, -260, -95], "900 K": [36, -457, -309, -130]}, "seebeck_coefficient_with_scattering_by_density_of_states_microvolt_per_K": {"300 K": [-503, -307, -127, -17], "600 K": [-321, -391, -202, -56], "900 K": [384, -20, -248, -92]}, "seebeck_coefficient_by_axis_microvolt_per_K": {"best conducting": {"300 K": [-570, -372, -186, -67], "600 K": [-638, -474, -281, -118], "900 K": [147, -455, -333, -152]}, "second": {"300 K": [-555, -358, -170, -31], "600 K": [-627, -435, -240, -68], "900 K": [-268, -463, -282, -100]}, "third": {"300 K": [-561, -364, -177, -31], "600 K": [-630, -444, -248, -66], "900 K": [-79, -453, -286, -96]}}, "conductivity_over_relaxation_time_1e18_per_ohm_m_s": {"300 K": [0.045, 0.45, 4.4, 31], "600 K": [0.039, 0.38, 3.7, 29], "900 K": [0.14, 0.34, 3.2, 26]}, "conductivity_over_relaxation_time_by_axis_1e18_per_ohm_m_s": {"best conducting": {"300 K": [0.055, 0.55, 5.5, 48], "600 K": [0.053, 0.52, 5.1, 47], "900 K": [0.28, 0.53, 4.9, 46]}, "second": {"300 K": [0.054, 0.53, 5.1, 30], "600 K": [0.042, 0.41, 3.9, 25], "900 K": [0.079, 0.32, 3.0, 22]}, "third": {"300 K": [0.026, 0.26, 2.5, 16], "600 K": [0.021, 0.21, 2.0, 14], "900 K": [0.056, 0.17, 1.6, 12]}}, "undoped_seebeck_coefficient_microvolt_per_K": {"600 K": 318, "900 K": 213}, "undoped_seebeck_coefficient_with_scattering_by_density_of_states_microvolt_per_K": {"600 K": 556, "900 K": 369}, "undoped_seebeck_coefficient_by_axis_microvolt_per_K": {"best conducting": {"600 K": 437, "900 K": 288}, "second": {"600 K": -66, "900 K": -70}, "third": {"600 K": 159, "900 K": 123}}, "undoped_conductivity_over_relaxation_time_1e18_per_ohm_m_s": {"600 K": 0.01, "900 K": 0.16}, "undoped_conductivity_over_relaxation_time_by_axis_1e18_per_ohm_m_s": {"best conducting": {"600 K": 0.022, "900 K": 0.35}, "second": {"600 K": 0.0053, "900 K": 0.074}, "third": {"600 K": 0.0039, "900 K": 0.06}}, "undoped_carriers_of_each_sign_per_cm3": {"600 K": 5.9e+16, "900 K": 1.1e+18}, "fermi_level_above_the_conduction_band_bottom_eV": {"300 K": [-0.1, -0.04, 0.03, 0.18], "600 K": [-0.27, -0.15, -0.02, 0.16], "900 K": [-0.42, -0.28, -0.09, 0.14]}, "conductivity_mass_in_electron_masses": {"300 K": [0.63, 0.63, 0.64, 0.9], "600 K": [0.74, 0.74, 0.76, 0.98], "900 K": [0.87, 0.87, 0.89, 1.1]}, "seebeck_mass_in_electron_masses": {"300 K": [1.7, 1.7, 1.7, 1.7], "600 K": [1.7, 1.7, 1.7, 1.7], "900 K": [1.7, 1.7, 1.7, 1.7]}, "highest_power_factor_over_relaxation_time_1e10_W_per_m_K2_s": {"300 K": 14, "600 K": 32, "900 K": 47}, "doping_at_that_power_factor_per_cm3": {"300 K": 2e+20, "600 K": 4e+20, "900 K": 6e+20}, "seebeck_coefficient_at_that_power_factor_microvolt_per_K": {"300 K": -146, "600 K": -160, "900 K": -168}, "gap_of_these_bands_eV": 0.68}, "ground_state": {"method": "r²SCAN+rVV10", "program": "dft", "energy_above_hull_meV_per_atom": 3, "magnetic_order": "none"}, "notes_on_the_results": {"notes": ["The bands are r²SCAN's, corrected by a fit to HSE06's own levels at 58 k-points. Near the edges the fit misses a point that is left out of it by about 5 meV, on average.", "The bands have a gap of 0.68 eV, against a gap of 0.46 eV in r²SCAN with spin–orbit coupling. HSE06 was made self-consistent on a thin k-mesh, which can widen a narrow gap by about 0.05 eV.", "Within 0.3 eV of their bottom, the conduction bands have minima at a point near k = (0.3, 0.49, −0.17) (2 valleys, shared by 2 bands), at Γ (one valley, 0.03 eV higher) and at Γ (one valley, 0.23 eV higher). Here k is in the reciprocal axes of the conventional cell. Near the conduction band's bottom the fit misses one of HSE06's own levels by 25 meV, so a valley there may be only the fit's, and the electrons' masses and coefficients may be well off. Valleys with a barrier of under 15 meV between them count as one.", "The undoped crystal's own electrons and holes change the coefficient by 10 μV/K or more up to 10¹⁸ per cm³ at 600 K and up to 10¹⁹ at 900 K, and the second set's often at heavier doping and lower temperature too. Those values, of which some even have their sign reversed, hang on the gap, and on giving electrons and holes the same relaxation time.", "The undoped values hang on the gap, and the coefficient above all on the assumption that electrons and holes have the same relaxation time. At 600 K they hold only for a perfect crystal, since a real one's defects can outnumber so few carriers. At 300 K the gap is too wide for the sums to give them."]}, "run_times": {"this_property": ["r²SCAN single point, 2 runs (10 atoms): 10 s (36 k-points) and 22 s (120 k-points) on 4 vCPUs (AMD EPYC).", "r²SCAN single point with band energies (10 atoms, 72 k-points, bands at 134 k-points): 13 s on 16 vCPUs (AMD EPYC).", "r²SCAN single point with band energies, 2 runs (10 atoms, 72 k-points): 16 s (bands at 16 k-points) and 16 s (bands at 15 k-points) on 4 vCPUs (AMD EPYC).", "r²SCAN+SOC single point with band energies, 7 runs (10 atoms, 60 k-points): from 13 s (bands at 37 k-points) to 57 s (bands at 84 k-points) on 16 vCPUs, summing to 3.9 min.", "Gaussian-process model of a hybrid's correction to the bands, 4 runs: 2 to 3 s each on 4 vCPUs (AMD EPYC), summing to 9 s.", "HSE06+SOC single point with band energies, 3 runs (10 atoms, 12 k-points, light settings): from 64 s (bands at 20 k-points) to 66 s (bands at 16 k-points) on 16 vCPUs (AMD EPYC), summing to 3.2 min.", "BoltzTraP2, band interpolation and Boltzmann transport (10 atoms, 7 bands, 406 irreducible k-points): 14 s on 4 vCPUs (Intel Xeon).", "BoltzTraP2, band interpolation and search for valleys (10 atoms, 7 bands, 406 irreducible k-points): 11 s on 4 vCPUs (Intel Xeon).", "Together these used 2.1 vCPU-hours."]}}